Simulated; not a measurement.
{"formula": "CrNi3Ir", "space_group": "P2_1/m", "property": "electric field gradients and quadrupole couplings", "method": {"name": "r²SCAN", "program": "our DFT code", "known_error": "These runs use our DFT code's usual PAW data, as the ground state did."}, "notes": ["The gradients are for atoms at rest. Vzz is the tensor's principal value of largest size. A coupling is the size of eQVzz/h, for the isotope's tabulated quadrupole moment Q (Stone, IAEA, INDC(NDS)-0833, 2021). A site's number counts its element's sites in the structure's order.", "Spin–orbit coupling is left out, which can move the gradients at and beside Ir. In our tests it moved some heavy elements' by next to nothing, and Bi's in Bi₂Se₃ by over half.", "The gradients are those of the magnetic state, whose order, uneven filling of the orbitals or slight distortion can give a site a gradient or an asymmetry that the structure's symmetry forbids. Where it makes a site's atoms differ, the largest is given. An NQR line leaves out the hyperfine field of that order, which would split it.", "The remaining notes are on the crystal's structure and ground state.", "r²SCAN puts the magnetic metals Cr, Fe and Co too low in energy beside many of their compounds, so one that has been made can seem unstable, most of all where that element is among its competing phases.", "r²SCAN can give a metal moments that are too large, or that the real one lacks, and can choose the wrong order."], "caution": "Some of these results are doubtful; see the notes after them.", "structure": {"cell": {"a": 4.459, "b": 4.134, "c": 6.763, "beta": 109.1}, "sites": [["Cr", "2e", 0.1421, 0.25, 0.1048], ["Ni", "2e", 0.3452, 0.25, 0.5085], ["Ni", "2e", 0.5271, 0.25, 0.8986], ["Ni", "2e", 0.9275, 0.25, 0.6925], ["Ir", "2e", 0.7398, 0.25, 0.2963]], "relaxed_in": "r²SCAN", "starting_structure": "a calculated one from the Alexandria database"}, "values": {"sites": {"Cr": {"Vzz_1e21_V_per_m2": -1.66, "asymmetry": 0.27, "isotope": "53Cr", "quadrupole_coupling_size_MHz": 6.02, "highest_NQR_line_MHz": 3.05}, "Ni1": {"Vzz_1e21_V_per_m2": -1.99, "asymmetry": 0.44, "isotope": "61Ni", "quadrupole_coupling_size_MHz": 7.79, "highest_NQR_line_MHz": 4.02}, "Ni2": {"Vzz_1e21_V_per_m2": -0.78, "asymmetry": 0.72, "isotope": "61Ni", "quadrupole_coupling_size_MHz": 3.06, "highest_NQR_line_MHz": 1.66}, "Ni3": {"Vzz_1e21_V_per_m2": -2.96, "asymmetry": 0.46, "isotope": "61Ni", "quadrupole_coupling_size_MHz": 11.6, "highest_NQR_line_MHz": 5.99}, "Ir": {"Vzz_1e21_V_per_m2": 2.36, "asymmetry": 0.27, "Vzz_axis": "along its bonds to Cr and Ni", "isotope": "191Ir", "quadrupole_coupling_size_MHz": 46.6, "highest_NQR_line_MHz": 23.6}}}, "ground_state": {"method": "r²SCAN", "program": "our DFT code", "energy_above_hull_meV_per_atom": 107, "magnetic_order": "antiferromagnetic"}, "notes_on_the_results": {"notes": ["By Löwdin's projections in our DFT code, Ir's d orbitals hold 8.03 electrons, and dxy + dx²−y² − (dxz + dyz)/2 − dz² is −0.02, with z along the axis of Vzz. These counts move charge from anions to cations, so they compare only between sites with like neighbours, and to about 0.03 electron. A positive imbalance makes Vzz more positive, but uneven p orbitals, which aren't counted, often outweigh it.", "The gradient at Ir is less sure than the known error says.", "The gradient at Ni1, Ni2 and Ni3 is less sure than the known error says. In our repeats of gradients over 0.3 × 10²¹ V/m² that passed our other checks, our DFT code's and VASP's sizes differed by over a quarter at 17 of 48 sites of Ni, against 4% of the sites of most other elements.", "At Cr, Ni1, Ni2 and Ni3, a coarser mesh of k-points may change the gradient by up to a quarter, or by 0.04 × 10²¹ V/m² where it is small."]}, "run_times": {"this_property": ["Our DFT code, r²SCAN single point with electric field gradients (20 atoms, 792 k-points, spin-polarised): 9.6 min on 16 vCPUs (Intel Xeon).", "Our DFT code, r²SCAN single point with electric field gradients on a coarser k-mesh as a check (20 atoms, 378 k-points, spin-polarised): 2.0 min on 16 vCPUs (Intel Xeon).", "Our DFT code, r²SCAN single point (20 atoms, 384 k-points, spin-polarised): 2.5 min on 16 vCPUs (Intel Xeon).", "Together these used 3.8 vCPU-hours."]}}